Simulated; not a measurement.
{"formula": "C16H11NOS2", "space_group": "P-1", "property": "band gap", "method": {"name": "HSE06, without phonons or spin–orbit coupling, but for the values that name the coupling", "program": "dft", "known_error": ""}, "notes": ["Coordinates of k are in the reciprocal axes of the conventional cell."], "structure": {"cell": {"a": 8.608, "b": 8.498, "c": 10.204, "alpha": 87.37, "beta": 67.83, "gamma": 70.74}, "sites": [["C", "2i", 0.0507, 0.3666, 0.3054], ["C", "2i", 0.1054, 0.0102, 0.7241], ["C", "2i", 0.1236, 0.5607, 0.5787], ["C", "2i", 0.1382, 0.879, 0.8079], ["C", "2i", 0.2298, 1.0038, 0.5876], ["C", "2i", 0.278, 0.3215, 0.0259], ["C", "2i", 0.2672, 0.4207, 0.5666], ["C", "2i", 0.2884, 0.2048, 0.9284], ["C", "2i", 0.2953, 0.7435, 0.7571], ["C", "2i", 0.3874, 0.8682, 0.5367], ["C", "2i", 0.407, 0.4016, 0.4314], ["C", "2i", 0.3914, 0.8916, 0.1535], ["C", "2i", 0.4319, 0.3324, 0.0342], ["C", "2i", 0.4032, 0.7738, 0.0569], ["C", "2i", 0.4233, 0.7377, 0.621], ["C", "2i", 0.4541, 0.097, 0.84], ["H", "2i", -0.0169, 0.1166, 0.7644], ["H", "2i", 0.0397, 0.8821, 0.9133], ["H", "2i", 0.1679, 0.1971, 0.9228], ["H", "2i", 0.2048, 0.1029, 0.5196], ["H", "2i", 0.2716, 0.3376, 0.6497], ["H", "2i", 0.2632, 0.9771, 0.2223], ["H", "2i", 0.2833, 0.7649, 0.0507], ["H", "2i", 0.3201, 0.64, 0.8211], ["H", "2i", 0.4221, 0.4216, 0.1119], ["H", "2i", 0.4624, 0.0011, 0.7686], ["H", "2i", 0.4826, 0.8643, 0.4302], ["O", "2i", 0.1711, 0.2541, 0.3214], ["N", "2i", 0.3733, 0.5219, 0.3473], ["S", "2i", 0.0654, 0.455, 0.1404], ["S", "2i", 0.1741, 0.6574, 0.4247]], "relaxed_in": "r²SCAN+rVV10", "starting_structure": "a measured one from the Crystallography Open Database"}, "values": {"band_gap_eV": 3.33, "gap_type": "direct", "valence_top_at": "Γ", "conduction_bottom_at": "Γ", "least_direct_gap_eV": 3.33, "band_gap_with_spin_orbit_eV": 3.33}, "ground_state": {"method": "r²SCAN+rVV10", "program": "dft", "energy_above_hull_meV_per_atom": 221, "band_gap_eV": 2.63, "magnetic_order": "none"}, "notes_on_the_results": {"notes": ["The conduction bands are as low at the zone-boundary point k = (0, 0.5, 0), to within 0.01 eV.", "Spin–orbit coupling doesn't change the gap in r²SCAN on this structure, and so is taken not to change HSE06's.", "The remaining notes are on the crystal's structure and ground state.", "Its volume ends 8% smaller than in the measured structure from which it began. The calculation leaves out thermal and zero-point expansion."]}, "run_times": {"this_property": ["HSE06 single point with band energies (62 atoms, 18 k-points, bands at 6 k-points): 38 s on 32 vCPUs (Intel Xeon).", "r²SCAN single point, 2 runs (62 atoms): 16 s (18 k-points) and 45 s (80 k-points) on 16 vCPUs (Intel Xeon).", "r²SCAN single point with band energies, 2 runs (62 atoms, 18 k-points): 17 s (bands at 97 k-points) and 21 s (bands at 30 k-points) on 16 vCPUs.", "r²SCAN+SOC single point with band energies (62 atoms, 18 k-points, with a search for the band edges over many further k-points): 35 s on 16 vCPUs (Intel Xeon).", "Together these used 56 vCPU-minutes.", "Of these, the runs added for a study of the band edges with spin–orbit coupling (methods run: r²SCAN, r²SCAN+SOC) used 36 vCPU-minutes.", "A calculation may also rest on runs that weren't added for it."]}}